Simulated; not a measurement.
{"formula": "Gd3NiAlS7", "space_group": "P6_3", "property": "relaxed structure and formation energy", "method": {"name": "r²SCAN", "program": "dft", "known_error": "On compounds other than oxides and halides in our tests, it missed measured formation enthalpies by 0.06 eV per atom and volumes by 1.6% on average. Its competing phases and elements may have used one too. Put on one zero, their energies agreed within 0.13 meV per atom in nine of ten, but about one magnetic run in fifty ended in another state."}, "notes": ["A learned potential took the relaxation's first steps, and DFT finished it. No distortion of lower symmetry was looked for, except any that an order of spins or orbitals brings, so the crystal may be unstable against one.", "The hull is built from a list of measured and predicted phases of these elements, in the same method. Most of those were relaxed by a learned potential and then loosely by DFT, which in a few left the potential's cell as it was.", "In our tests the cohesive energies of 22 transition metals missed by 0.4 eV per atom on average, and a compound carries its elements' errors in proportion.", "A label such as S1 counts that element's sites, in the structure's order.", "Our list of phases has no other structure of this formula, so none was compared.", "Its gap is called direct or indirect in the zone of the magnetic cell, which is twice as large as the crystal's primitive cell and folds its bands.", "r²SCAN can choose the wrong magnetic order, or give one to a crystal that really has none."], "caution": "Some of these results are doubtful; see the notes after them.", "structure": {"cell": {"a": 9.657, "c": 6.162}, "sites": [["Gd", "6c", 0.1553, 0.3765, 0], ["Ni", "2a", 0, 0, 0.3317], ["Al", "2b", "1/3", "2/3", 0.4248], ["S", "2b", "1/3", "2/3", 0.7862], ["S", "6c", 0.0912, 0.5686, 0.274], ["S", "6c", 0.0988, 0.2296, 0.5916]], "relaxed_in": "r²SCAN", "before_relaxation": {"source": "a calculated one from the Open Quantum Materials Database", "space_group": "P6_3", "cell": {"a": 9.616, "c": 6.19}, "sites": [["Gd", "6c", 0.1549, 0.3756, 0], ["Ni", "2a", 0, 0, 0.3271], ["Al", "2b", "1/3", "2/3", 0.4261], ["S", "2b", "1/3", "2/3", 0.7876], ["S", "6c", 0.0896, 0.5679, 0.2735], ["S", "6c", 0.0984, 0.2302, 0.5906]]}}, "values": {"formation_energy_eV_per_atom": -1.839, "energy_above_hull_meV_per_atom": 0, "cohesive_energy_eV_per_atom": 5.25, "band_gap_eV": 1.6, "gap_is_direct": false, "least_direct_gap_eV": 1.66, "density_g_per_cm3": 5.22, "volume_Å3_per_atom": 20.74, "magnetic_order": "antiferromagnetic", "kind_of_order_is_decided_in_this_method": true, "net_moment_μB_per_formula_unit": 0.0, "dimensions_of_bonding": 3, "is_polar": true, "nearest_neighbours_Å": {"Al–S": 2.23, "Ni–S": 2.43, "Gd–S": 2.78}, "neighbours": {"Gd": "7 S at 2.78 to 3.02 Å [2 more S at 3.85 to 3.86 Å]", "Ni": "6 S (3 at 2.43 and 3 at 2.51 Å) [NiS₆ octahedron, angles 84 to 95°]", "Al": "4 S (1 at 2.23 and 3 at 2.24 Å) [AlS₄ tetrahedron, angles 104 to 115°]", "S1": "1 Al at 2.23 Å and 3 Gd at 2.78 Å", "S2": "1 Al at 2.24 Å and 3 Gd (1 at 2.80, 1 at 2.86 and 1 at 3.02 Å)", "S3": "2 Ni at 2.43 and 2.51 Å (77° apart) and 3 Gd (1 at 2.78, 1 at 2.81 and 1 at 2.86 Å)"}, "shortest_distances_of_other_pairs_Å": {"Ni–Ni": 3.08, "Gd–Ni": 3.33, "Gd–Al": 3.58}, "lowest_mixture_of_other_formulas": [{"formula": "Gd3AlS6", "space_group": "Cmc2_1", "share_of_atoms": 0.833, "formation_energy_eV_per_atom": -2.103, "structure_is_by_analogy": true}, {"formula": "NiS", "space_group": "P6_3/mmc", "share_of_atoms": 0.167, "formation_energy_eV_per_atom": -0.486}], "energy_above_that_mixture_meV_per_atom": -5}, "notes_on_the_results": {"notes": ["Through its 7 S, Gd shares a face with 1 Ni, edges with 4 Gd, 1 Ni and 1 Al, and corners with 6 Gd, 1 Ni and 2 Al. Through its 6 S, Ni shares faces with 3 Gd and 2 Ni, edges with 3 Gd, and corners with 3 Gd. Through its 4 S, Al shares edges with 3 Gd, and corners with 6 Gd.", "The formation energy is relative to ferromagnetic hcp Gd, ferromagnetic fcc Ni, fcc Al and orthorhombic S₈.", "Without a U, the gap in r²SCAN of a compound with moments on an open d shell can be several times too narrow."]}, "run_times": {"relaxation_and_ground_state": ["The learned potential PET-OMat, first guess at the structure, which DFT may not use (24 atoms): 11 s on 4 vCPUs (AMD EPYC).", "r²SCAN single point, 3 runs (24 atoms, 36 k-points, spin-polarised): from 47 s (light settings) to 60 s on 4 vCPUs (AMD EPYC), summing to 2.6 min.", "r²SCAN single point, 33 runs (spin-polarised): from 15 s (24 atoms, 36 k-points, light settings) to 90 s (24 atoms, 96 k-points) on 16 vCPUs (AMD EPYC), summing to 19 min.", "r²SCAN relaxation, 3 runs (spin-polarised): from 52 s (24 atoms, 36 k-points, 7 steps) to 2.6 min (48 atoms, 48 k-points, 5 steps) on 16 vCPUs (AMD EPYC), summing to 5.5 min.", "r²SCAN single point with band energies, 3 runs (48 atoms, 48 k-points, spin-polarised): from 94 s (bands at 9 k-points) to 3.5 min (bands at 33 k-points) on 16 vCPUs (AMD EPYC), summing to 8.2 min.", "Together these used 8.8 vCPU-hours."]}}